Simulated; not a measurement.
{"material": "CaZr₀.₇₅Sn₀.₂₅O₃/SrHfO₃ on CaZr₀.₇₅Sn₀.₂₅O₃(001)", "family": "junctions of perovskite oxides", "design": {"substrate": "CaZr0.75Sn0.25O3", "face": "001", "first": "CaZr0.75Sn0.25O3", "second": "SrHfO3"}, "junction": "CaZr₀.₇₅Sn₀.₂₅O₃/SrHfO₃ on CaZr₀.₇₅Sn₀.₂₅O₃(001)", "structure": "perovskite", "substrate": "CaZr₀.₇₅Sn₀.₂₅O₃", "face": "(001)", "method": {"program": "dft", "version": "0.2.0 for most permittivities and relaxations of superlattices", "settings": "PAW at 520 eV. Each layer is relaxed in r²SCAN as a strained bulk crystal. Its band edges are those of a dielectric-dependent hybrid, which is PBE0 with its share of exact exchange set once to the inverse of the layer's electronic permittivity in r²SCAN. r²SCAN adds the shifts from a finer k-mesh and from spin–orbit coupling. The potentials at the atoms of an r²SCAN superlattice line up the two layers, whose middles are held while the interfaces relax, and the barriers are the mean of its two interfaces'."}, "check_against_measurements": {"summary": "The barrier for holes was compared with five measured junctions (Schafranek et al., 2011; Treske et al., 2015; Baniecki et al., 2017; Kim et al., 2019; Hoffmann et al., 2026), which are too few for a verdict. Two of the five are photoemission values that their authors think 0.3 and 0.4 eV too small, and two more junctions were left out since laboratories disagree. Its mean error was 0.58 eV in a value, more than the measured values' mean size of 0.34 eV, and 0.43 eV in a change between two junctions, which beats predicting no change (0.73 eV) only through one of the five. Two barriers calculated as 1.1 eV were measured as 0.16 and 0.30 eV, and one calculated as −0.54 eV as 0.15 eV. HSE06, which hadn't been chosen beforehand, did better on the same five, with 0.37 eV in a value and 0.16 eV in a change. The barrier for electrons did worse than predicting no change, with a mean error of 1.2 eV on six junctions, whose values were derived from valence offsets and gaps, or from tunnelling fits that their authors call underestimates (Kim et al., 2017 and 2019; Cho et al., 2021). Alloys and the gaps are unchecked.", "properties": {"barrier for holes": {"bar": "missed, with too few cases, an error in a change of 0.43 eV, against a bar of 0.35 and 0.73 for predicting no change, and an error in a value of 0.58 eV, against a bar of 0.17", "least_change_taken_as_resolved": "0.75 eV"}}, "failed": {"barrier for electrons": "an error in a change of 0.83 eV, against a bar of 0.13 and 0.27 for predicting no change"}}, "warnings": "An alloy is one small ordered cell, the interfaces are undoped, and the atoms don't vibrate. Whether a layer could be grown, or would relax its strain, separate or take another structure, is untested. Each bulk layer keeps a centre of inversion, so a ferroelectric is calculated unpolarised. The superlattice's free planes can polarise. In five junctions with a titanate, barring their moves in the plane changed the r²SCAN line-up by up to 0.05 eV. Relaxed in the DFT code's r²SCAN, eleven alloys' lattice constants lay from 0.1% below to 0.8% above the interpolated ones, so an alloy's strains can be out by that much. Two B cations in equal amounts are in rock-salt order, whose gap may be far from a random alloy's. The layers share an AO plane at one interface and a BO₂ plane at the other, and the barriers are the mean of the two. Those planes leave no charge even where the cations' valences differ, so any electron gas is left out.", "definitions": "The barrier for electrons is the second layer's conduction edge less the first's, and that for holes is the first's valence edge less the second's. Of the four methods, the last is the result, and the only one that the check against measurements speaks of. The substrate only sets the lattice in the plane. Strain is positive under tension, against a lattice that in an alloy is interpolated linearly between calculated ones.", "barriers_from_the_first_layer_into_the_second_eV": {"r²SCAN": {"electrons": -0.039, "holes": -0.027}, "HSE06": {"electrons": -0.044, "holes": -0.017}, "dielectric-dependent hybrid": {"electrons": -0.03, "holes": -0.002}, "that hybrid with spin–orbit coupling": {"electrons": -0.117, "holes": -0.051}}, "calculated_alignment": "between straddling and staggered, as one barrier is under 0.1 eV", "layers": [{"material": "CaZr₀.₇₅Sn₀.₂₅O₃", "is_an_ordered_model_of_an_alloy": true, "strains_along_the_cell_vectors_in_the_plane_percent": [0.0, 0.0], "principal_strains_in_the_plane_percent": [0.0, 0.0], "strain_along_the_growth_percent": -0.01, "mean_bonds_A": {"Zr–O": 2.095, "Sn–O": 2.07}, "mean_B_O_B_angles_degrees": {"in the plane": 146.7, "across the plane": 145.0}, "electronic_permittivity_r2scan": 4.15, "share_of_exact_exchange": 0.241, "orbitals_of_the_edges_r2scan": {"valence": {"O 2p": 0.988, "Zr 4p": 0.01}, "conduction": {"O 2s": 0.085, "O 2p": 0.111, "Zr 5s": 0.01, "Zr 4d": 0.514, "Sn 5s": 0.278}}, "gap_eV": {"r²SCAN": 4.754, "HSE06": 5.826, "dielectric-dependent hybrid": 6.489, "that hybrid with spin–orbit coupling": 6.486}, "structure_before_relaxing_A": {"symbols": ["O", "O", "O", "O", "O", "O", "O", "O", "O", "O", "O", "O", "Zr", "Zr", "Zr", "Sn", "Ca", "Ca", "Ca", "Ca"], "cell": [[5.652, 0.0, 0.0], [0.0, 5.652, 0.0], [0.0, 0.0, 7.993]], "positions": [[1.2717, 1.5543, -0.199828], [4.0977, 1.2717, 0.199828], [1.5543, 4.3803, -0.199828], [4.3803, 4.0977, 0.199828], [0.282595, 0.0, 1.99825], [2.543405, 2.826, 1.99825], [1.2717, 1.5543, 4.196328], [4.0977, 1.2717, 3.796672], [1.5543, 4.3803, 4.196328], [4.3803, 4.0977, 3.796672], [-0.282595, 0.0, 5.99475], [3.108595, 2.826, 5.99475], [0.0, 0.0, 0.0], [2.826, 2.826, 0.0], [0.0, 0.0, 3.9965], [2.826, 2.826, 3.9965], [2.826, 0.0, 1.99825], [0.0, 2.826, 1.99825], [2.826, 0.0, 5.99475], [0.0, 2.826, 5.99475]]}, "structure_after_relaxing_A": {"symbols": ["O", "O", "O", "O", "O", "O", "O", "O", "O", "O", "O", "O", "Zr", "Zr", "Zr", "Sn", "Ca", "Ca", "Ca", "Ca"], "cell": [[5.652, 0.0, 0.0], [0.0, 5.652, 0.0], [0.012125, 0.0283, 7.992252]], "positions": [[1.121867, 1.742804, 7.552188], [3.937802, 1.115708, 0.443014], [1.726323, 4.564592, 7.549238], [4.542258, 3.937496, 0.440064], [0.593036, 0.229676, 2.000649], [2.238467, 3.049665, 2.016756], [1.16221, 1.702001, 4.443174], [3.960482, 1.167433, 3.561953], [1.703643, 4.512867, 4.4303], [4.501915, 3.978299, 3.549078], [5.071089, -0.201376, 5.991604], [3.425658, 2.630635, 5.975496], [0.0, 0.0, -0.0], [2.826, 2.826, 0.0], [0.006062, 0.01415, 3.996126], [2.832062, 2.84015, 3.996126], [2.884074, -0.257759, 2.023137], [-0.061826, 2.575355, 2.00773], [2.780051, 0.286059, 5.969116], [0.073951, 3.104945, 5.984522]]}}, {"material": "SrHfO₃", "is_an_ordered_model_of_an_alloy": false, "strains_along_the_cell_vectors_in_the_plane_percent": [-2.21, -2.21], "principal_strains_in_the_plane_percent": [-2.21, -2.21], "strain_along_the_growth_percent": 2.28, "mean_bonds_A": {"Hf–O": 2.067}, "mean_B_O_B_angles_degrees": {"in the plane": 153.2, "across the plane": 175.6}, "electronic_permittivity_r2scan": 4.1, "share_of_exact_exchange": 0.244, "orbitals_of_the_edges_r2scan": {"valence": {"O 2p": 0.98, "Hf 5p": 0.008, "Hf 4f": 0.01}, "conduction": {"O 2p": 0.033, "Hf 5d": 0.961}}, "gap_eV": {"r²SCAN": 4.688, "HSE06": 5.766, "dielectric-dependent hybrid": 6.456, "that hybrid with spin–orbit coupling": 6.318}, "structure_before_relaxing_A": {"symbols": ["O", "O", "O", "O", "O", "O", "O", "O", "O", "O", "O", "O", "Hf", "Hf", "Hf", "Hf", "Sr", "Sr", "Sr", "Sr"], "cell": [[5.652, 0.0, 0.0], [0.0, 5.652, 0.0], [0.0, 0.0, 8.284571]], "positions": [[1.2717, 1.5543, -0.207118], [4.0977, 1.2717, 0.207118], [1.5543, 4.3803, -0.207118], [4.3803, 4.0977, 0.207118], [0.282595, 0.0, 2.071143], [2.543405, 2.826, 2.071143], [1.5543, 1.2717, 4.349404], [4.3803, 1.5543, 3.935167], [1.2717, 4.0977, 4.349404], [4.0977, 4.3803, 3.935167], [-0.282595, 0.0, 6.213429], [3.108595, 2.826, 6.213429], [0.0, 0.0, 0.0], [2.826, 2.826, 0.0], [0.0, 0.0, 4.142286], [2.826, 2.826, 4.142286], [2.826, 0.0, 2.071143], [0.0, 2.826, 2.071143], [2.826, 0.0, 6.213429], [0.0, 2.826, 6.213429]]}, "structure_after_relaxing_A": {"symbols": ["O", "O", "O", "O", "O", "O", "O", "O", "O", "O", "O", "O", "Hf", "Hf", "Hf", "Hf", "Sr", "Sr", "Sr", "Sr"], "cell": [[5.652, 0.0, 0.0], [0.0, 5.652, 0.0], [0.0, -0.012774, 8.3606]], "positions": [[1.078001, 1.73524, 8.310459], [3.904001, 1.077986, 0.050141], [1.747999, 4.56124, 8.310459], [4.573999, 3.903986, 0.050141], [0.08092, -0.003193, 2.09015], [2.74508, 2.822807, 2.09015], [1.747999, 1.071599, 4.230442], [4.573999, 1.741627, 4.130159], [1.078001, 3.897599, 4.230442], [3.904001, 4.567627, 4.130159], [5.57108, -0.00958, 6.27045], [2.90692, 2.81642, 6.27045], [0.0, 0.0, -0.0], [2.826, 2.826, 0.0], [0.0, -0.006387, 4.1803], [2.826, 2.819613, 4.1803], [2.808159, -0.003193, 2.09015], [0.017841, 2.822807, 2.09015], [2.843841, -0.00958, 6.27045], [-0.017841, 2.81642, 6.27045]]}}], "superlattice": {"thicknesses_A": {"CaZr₀.₇₅Sn₀.₂₅O₃": 22.0, "SrHfO₃": 27.2}, "atoms_held": [1, 3, 6, 8, 11, 14, 17, 20, 23, 26, 29, 31, 34, 36, 39, 42, 45, 48, 51, 53, 56, 59, 63, 66, 70, 73, 76, 79, 82, 85, 89, 92, 95, 98, 102, 105, 108, 111, 115, 118], "structure_before_relaxing_A": {"symbols": ["O", "O", "O", "O", "O", "O", "O", "O", "O", "O", "O", "O", "O", "O", "O", "O", "O", "O", "O", "O", "O", "O", "O", "O", "O", "O", "O", "O", "O", "O", "O", "O", "O", "Zr", "Zr", "Zr", "Zr", "Zr", "Zr", "Zr", "Zr", "Sn", "Sn", "Sn", "Ca", "Ca", "Ca", "Ca", "Ca", "Ca", "Ca", "Ca", "Ca", "Ca", "Ca", "O", "O", "O", "O", "O", "O", "O", "O", "O", "O", "O", "O", "O", "O", "O", "O", "O", "O", "O", "O", "O", "O", "O", "O", "O", "O", "O", "O", "O", "O", "O", "O", "O", "O", "O", "O", "O", "O", "O", "Hf", "Hf", "Hf", "Hf", "Hf", "Hf", "Hf", "Hf", "Hf", "Hf", "Hf", "Hf", "Hf", "Sr", "Sr", "Sr", "Sr", "Sr", "Sr", "Sr", "Sr", "Sr", "Sr", "Sr", "Sr", "Sr"], "cell": [[5.652, 0.0, 0.0], [0.0, 5.652, 0.0], [0.033344, 0.036309, 49.150643]], "positions": [[1.143086, 1.750814, 48.710579], [1.121867, 1.742804, 7.552188], [1.133992, 1.771104, 15.54444], [3.949927, 1.144008, 8.435266], [3.962052, 1.172308, 16.427518], [1.747542, 4.572602, 48.707629], [1.726323, 4.564592, 7.549238], [1.738448, 4.592892, 15.54149], [4.554383, 3.965796, 8.432316], [4.566508, 3.994096, 16.424568], [0.593036, 0.229676, 2.000649], [0.605161, 0.257976, 9.992901], [0.617286, 0.286276, 17.985153], [2.238467, 3.049665, 2.016756], [2.250592, 3.077965, 10.009008], [2.262717, 3.106265, 18.00126], [1.16221, 1.702001, 4.443174], [1.174335, 1.730301, 12.435426], [1.18646, 1.758601, 20.427678], [3.960482, 1.167433, 3.561953], [3.972607, 1.195733, 11.554205], [3.984732, 1.224033, 19.546457], [1.703643, 4.512867, 4.4303], [1.715768, 4.541167, 12.422552], [1.727893, 4.569467, 20.414804], [4.501915, 3.978299, 3.549078], [4.51404, 4.006599, 11.54133], [4.526165, 4.034899, 19.533582], [5.071089, 5.450624, 5.991604], [5.083214, 5.478924, 13.983856], [3.425658, 2.630635, 5.975496], [3.437783, 2.658935, 13.967748], [3.449908, 2.687235, 21.96], [0.0, 0.0, -0.0], [0.012125, 0.0283, 7.992252], [0.02425, 0.0566, 15.984504], [2.838125, 2.8543, 7.992252], [2.85025, 2.8826, 15.984504], [0.006062, 0.01415, 3.996126], [0.018187, 0.04245, 11.988378], [0.030312, 0.07075, 19.98063], [2.832062, 2.84015, 3.996126], [2.844187, 2.86845, 11.988378], [2.856312, 2.89675, 19.98063], [2.884074, 5.394241, 2.023137], [2.896199, 5.422541, 10.015389], [2.908324, 5.450841, 18.007641], [5.590174, 2.575355, 2.00773], [5.602299, 2.603655, 9.999982], [5.614424, 2.631955, 17.992234], [2.780051, 0.286059, 5.969116], [2.792176, 0.314359, 13.961368], [0.073951, 3.104945, 5.984522], [0.086076, 3.133245, 13.976774], [0.098201, 3.161545, 21.969026], [1.111345, 1.822645, 24.018702], [1.111345, 1.809871, 32.379302], [1.111345, 1.797097, 40.739902], [3.937345, 1.152617, 24.118984], [3.937345, 1.139843, 32.479584], [3.937345, 1.127069, 40.840184], [3.904001, 1.077986, 0.050141], [1.781343, 4.648645, 24.018702], [1.781343, 4.635871, 32.379302], [1.781343, 4.623097, 40.739902], [4.607343, 3.978617, 24.118984], [4.607343, 3.965843, 32.479584], [4.607343, 3.953069, 40.840184], [4.573999, 3.903986, 0.050141], [0.114264, 0.071438, 26.158993], [0.114264, 0.058664, 34.519593], [0.114264, 0.04589, 42.880193], [2.778424, 2.897438, 26.158993], [2.778424, 2.884664, 34.519593], [2.778424, 2.87189, 42.880193], [1.781343, 1.14623, 28.299285], [1.781343, 1.133456, 36.659885], [1.781343, 1.120682, 45.020485], [4.607343, 1.816258, 28.199002], [4.607343, 1.803484, 36.559602], [4.607343, 1.79071, 44.920202], [1.111345, 3.97223, 28.299285], [1.111345, 3.959456, 36.659885], [1.111345, 3.946682, 45.020485], [3.937345, 4.642258, 28.199002], [3.937345, 4.629484, 36.559602], [3.937345, 4.61671, 44.920202], [5.604424, 0.077825, 21.978693], [5.604424, 0.065051, 30.339293], [5.604424, 0.052277, 38.699893], [5.604424, 0.039503, 47.060493], [2.940264, 2.891051, 30.339293], [2.940264, 2.878277, 38.699893], [2.940264, 2.865503, 47.060493], [0.033344, 0.074631, 24.068843], [0.033344, 0.061857, 32.429443], [0.033344, 0.049083, 40.790043], [2.859344, 2.900631, 24.068843], [2.859344, 2.887857, 32.429443], [2.859344, 2.875083, 40.790043], [2.826, 2.826, -0.0], [0.033344, 0.068244, 28.249143], [0.033344, 0.05547, 36.609743], [0.033344, 0.042696, 44.970343], [2.859344, 2.894244, 28.249143], [2.859344, 2.88147, 36.609743], [2.859344, 2.868696, 44.970343], [2.841503, 0.071438, 26.158993], [2.841503, 0.058664, 34.519593], [2.841503, 0.04589, 42.880193], [0.051185, 2.897438, 26.158993], [0.051185, 2.884664, 34.519593], [0.051185, 2.87189, 42.880193], [2.877185, 0.077825, 21.978693], [2.877185, 0.065051, 30.339293], [2.877185, 0.052277, 38.699893], [2.877185, 0.039503, 47.060493], [5.667503, 2.891051, 30.339293], [5.667503, 2.878277, 38.699893], [5.667503, 2.865503, 47.060493]]}, "structure_after_relaxing_A": {"symbols": ["O", "O", "O", "O", "O", "O", "O", "O", "O", "O", "O", "O", "O", "O", "O", "O", "O", "O", "O", "O", "O", "O", "O", "O", "O", "O", "O", "O", "O", "O", "O", "O", "O", "Zr", "Zr", "Zr", "Zr", "Zr", "Zr", "Zr", "Zr", "Sn", "Sn", "Sn", "Ca", "Ca", "Ca", "Ca", "Ca", "Ca", "Ca", "Ca", "Ca", "Ca", "Ca", "O", "O", "O", "O", "O", "O", "O", "O", "O", "O", "O", "O", "O", "O", "O", "O", "O", "O", "O", "O", "O", "O", "O", "O", "O", "O", "O", "O", "O", "O", "O", "O", "O", "O", "O", "O", "O", "O", "O", "Hf", "Hf", "Hf", "Hf", "Hf", "Hf", "Hf", "Hf", "Hf", "Hf", "Hf", "Hf", "Hf", "Sr", "Sr", "Sr", "Sr", "Sr", "Sr", "Sr", "Sr", "Sr", "Sr", "Sr", "Sr", "Sr"], "cell": [[5.652, 0.0, 0.0], [0.0, 5.652, 0.0], [0.033344, 0.036309, 49.150643]], "positions": [[1.105996, 1.78907, 48.876853], [1.121867, 1.742804, 7.552188], [1.13799, 1.766887, 15.533059], [3.949927, 1.144008, 8.435266], [3.958412, 1.172218, 16.439294], [1.791847, 4.598844, 48.886142], [1.726323, 4.564592, 7.549238], [1.735822, 4.594766, 15.552788], [4.554383, 3.965796, 8.432316], [4.566265, 3.997722, 16.439169], [0.553607, 0.212379, 2.005871], [0.605161, 0.257976, 9.992901], [0.605058, 0.312835, 17.994273], [2.276461, 3.025432, 2.01981], [2.250592, 3.077965, 10.009008], [2.262687, 3.085663, 17.996707], [1.167673, 1.688917, 4.440445], [1.174335, 1.730301, 12.435426], [1.136424, 1.799459, 20.446109], [3.948413, 1.148393, 3.550136], [3.972607, 1.195733, 11.554205], [3.959476, 1.228851, 19.618519], [1.700581, 4.500242, 4.423263], [1.715768, 4.541167, 12.422552], [1.697634, 4.565287, 20.32391], [4.513758, 3.959564, 3.530979], [4.51404, 4.006599, 11.54133], [4.484136, 4.063341, 19.570161], [5.063719, 5.443171, 5.991735], [5.083214, 5.478924, 13.983856], [3.431838, 2.625194, 5.97508], [3.437783, 2.658935, 13.967748], [3.34866, 2.847744, 22.008838], [0.03443, -0.027291, 0.006228], [0.012125, 0.0283, 7.992252], [0.019988, 0.064885, 15.987369], [2.838125, 2.8543, 7.992252], [2.849173, 2.882757, 15.986646], [-0.005947, 0.009875, 4.000055], [0.018187, 0.04245, 11.988378], [0.034752, 0.072336, 19.984302], [2.842925, 2.833104, 3.997686], [2.844187, 2.86845, 11.988378], [2.820834, 2.89582, 19.987508], [2.859678, 5.391301, 1.980426], [2.896199, 5.422541, 10.015389], [2.897499, 5.450124, 18.025275], [5.611114, 2.576787, 1.958276], [5.602299, 2.603655, 9.999982], [5.606018, 2.654165, 18.027677], [2.772157, 0.281986, 5.960969], [2.792176, 0.314359, 13.961368], [0.081397, 3.101014, 5.977329], [0.086076, 3.133245, 13.976774], [0.04321, 3.133349, 22.079012], [1.147732, 1.808783, 23.748162], [1.111345, 1.809871, 32.379302], [1.110368, 1.802984, 40.726761], [3.953704, 1.18518, 24.28966], [3.937345, 1.139843, 32.479584], [3.943573, 1.138182, 40.854094], [3.927046, 1.10516, 0.323499], [1.732285, 4.611592, 23.90245], [1.781343, 4.635871, 32.379302], [1.782663, 4.62893, 40.726254], [4.589382, 4.016822, 24.313487], [4.607343, 3.965843, 32.479584], [4.601352, 3.964065, 40.852849], [4.534656, 3.921989, 0.309799], [0.266759, 0.144787, 26.159194], [0.114264, 0.058664, 34.519593], [0.167446, 0.036892, 42.879235], [2.635117, 2.881524, 26.149953], [2.778424, 2.884664, 34.519593], [2.725281, 2.865913, 42.883009], [1.791821, 1.137865, 28.373462], [1.781343, 1.133456, 36.659885], [1.748516, 1.169092, 45.079934], [4.591283, 1.790686, 28.163246], [4.607343, 1.803484, 36.559602], [4.606111, 1.80337, 44.842731], [1.118119, 3.970225, 28.336604], [1.111345, 3.959456, 36.659885], [1.147206, 3.996468, 45.082111], [3.974718, 4.605918, 28.125801], [3.937345, 4.629484, 36.559602], [3.939777, 4.627364, 44.847651], [5.307305, -0.125839, 22.040077], [5.570295, 0.065168, 30.337154], [5.604424, 0.052277, 38.699893], [5.430138, 0.016651, 47.051258], [2.9732, 2.91817, 30.335757], [2.940264, 2.878277, 38.699893], [3.114347, 2.832665, 47.068832], [0.011933, 0.109958, 24.071423], [0.033344, 0.061857, 32.429443], [0.036254, 0.056204, 40.790455], [2.889641, 2.929929, 24.057388], [2.859344, 2.887857, 32.429443], [2.856714, 2.882237, 40.792716], [2.789005, 2.795528, 0.016906], [0.050864, 0.064887, 28.245355], [0.033344, 0.05547, 36.609743], [0.020593, 0.062076, 44.968488], [2.852322, 2.88196, 28.241292], [2.859344, 2.88147, 36.609743], [2.872979, 2.886657, 44.976552], [2.836197, 0.049771, 26.175668], [2.841503, 0.058664, 34.519593], [2.826604, 0.07268, 42.87507], [0.063228, 2.879414, 26.178342], [0.051185, 2.884664, 34.519593], [0.067447, 2.900357, 42.873728], [2.82123, 0.270837, 22.044336], [2.897807, 0.039249, 30.343397], [2.877185, 0.052277, 38.699893], [2.885242, 0.077355, 47.027197], [5.660198, 2.878653, 30.338733], [5.667503, 2.878277, 38.699893], [5.656294, 2.904841, 47.023282]]}}, "run_times": ["r²SCAN relaxation of a strained layer in the DFT code, 4 runs (20 atoms): 48 to 83 s each on 16 vCPUs (Intel Xeon).", "r²SCAN bands and permittivity of a strained layer in the DFT code, 2 runs (20 atoms): 151 to 158 s each on 16 vCPUs (AMD EPYC, Intel Xeon).", "r²SCAN, HSE06, dielectric-dependent hybrid and spin–orbit levels of a strained layer in the DFT code, 2 runs (20 atoms): 153 to 261 s each on 16 vCPUs (AMD EPYC, Intel Xeon).", "r²SCAN relaxation of the superlattice (120 atoms): 306 s on 16 vCPUs (Intel Xeon)."]}